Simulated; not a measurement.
{"formula": "VO(TeO3)", "space_group": "P2_1/c", "property": "surface energy and band edges", "of": {"face": "(1 0 -1)", "termination": "half a plane of O, with half a plane of O at 0.31 Å, O at 0.46 Å, O at 0.79 Å, V at 1.19 Å, Te at 1.39 Å, Te at 1.51 Å, V at 1.71 Å, O at 2.11 Å, O at 2.44 Å and 2 O at 2.56 Å beneath it as cut"}, "method": {"name": "r²SCAN+U (U = 1 eV on V) on a slab", "program": "dft"}, "notes": ["The cut isn't flat, but goes round some atoms.", "The cut breaks 6.6 Te–O (1.92 Å) bonds per nm², for the two new faces together.", "In the slab, the orbitals that have a U started from the crystal's own filling. The free atoms were slightly shaken. The outer ions' other fillings weren't searched, and one may lie lower.", "The slab is bare and stoichiometric. A learned potential (PET-OMat) chose its cut and starting positions, from which r²SCAN+U relaxed it.", "The values leave out spin–orbit coupling.", "The remaining notes are on the crystal's structure and ground state.", "r²SCAN+U can choose the wrong magnetic order, or give one to a crystal that really has none.", "A U can give moments to a compound with one d electron that really has none, as it does the metal SrVO₃, and VO₂, whose ions really pair."], "caution": "Some of these results are doubtful; see the notes after them.", "structure": {"cell": {"a": 5.114, "b": 4.944, "c": 12.675, "beta": 106}, "sites": [["V", "4e", 0.1182, 0.2237, 0.067], ["Te", "4e", 0.3223, 0.195, 0.3341], ["O", "4e", 0.0723, 0.0769, 0.2019], ["O", "4e", 0.126, 0.0491, 0.4304], ["O", "4e", 0.2391, 0.548, 0.5142], ["O", "4e", 0.4456, 0.1121, 0.6597]], "relaxed_in": "r²SCAN+U (U = 1 eV on V)", "starting_structure": "a calculated one from the Materials Project", "slab": {"atoms": 72, "thickness_A": 15.2, "surface_cell": {"a": 4.94, "b": 12.29, "gamma": 90.0}}}, "values": {"surface_energy_J_per_m2": null, "ionisation_energy_eV": null, "electron_affinity_eV": null}, "ground_state": {"method": "r²SCAN+U", "program": "dft", "energy_above_hull_meV_per_atom": 0, "magnetic_order": "ferromagnetic"}, "notes_on_the_results": {"notes": ["The slab, or the cell that it's set against, may not have kept the crystal's state of spins and orbitals. So its figures are unreliable, and none is given as a value.", "The remaining notes are on the crystal's structure and ground state.", "Another structure of this formula, a measured one (COD 1530411) in space group P2_1/c too but with its atoms arranged differently, lies 10 meV per atom above the crystal.", "The gap depends on the magnetic order: on the k-points of the final runs in r²SCAN+U, an order with opposed spins at +1.2 meV per V has a gap about 0.4 eV wider than the given order's."], "on_the_method": {"known_error": "None applies, since it gives no value."}}, "run_times": {"this_property": ["The learned potential PET-OMat, first guess at the structure, which DFT may not use (24 atoms): 16 s on 4 vCPUs (AMD EPYC).", "The learned potential PET-OMat, screening and relaxations of candidate slabs, 4 runs: from 2.5 min (at most 96 atoms, 1 face) to 5.6 min (at most 200 atoms, 1 face) on 16 vCPUs, summing to 16 min.", "r²SCAN+U relaxation in a fixed cell, 10 runs (spin-polarised): from 36 s (24 atoms, 40 k-points, 6 steps) to 14 min (120 atoms, 10 k-points, cell with vacuum, 8 steps) on 16 vCPUs (AMD EPYC), summing to 44 min.", "r²SCAN+U single point, 13 runs (spin-polarised): from 10 s (24 atoms, 50 k-points) to 7.7 min (120 atoms, 18 k-points, cell with vacuum) on 16 vCPUs (AMD EPYC), summing to 19 min.", "r²SCAN+U single point with band energies, 2 runs (spin-polarised, cell with vacuum): 2.5 min (48 atoms, 20 k-points, bands at 38 k-points) and 12 min (120 atoms, 18 k-points, bands at 22 k-points) on 16 vCPUs (AMD EPYC).", "r²SCAN+U single point with band energies (24 atoms, 24 k-points, bands at 1 k-point, spin-polarised): 36 s on 4 vCPUs (AMD EPYC).", "HSE06 single point with band energies (24 atoms, 24 k-points, bands at 3 k-points, spin-polarised): 78 s on 16 vCPUs (AMD EPYC).", "HSE06 single point (24 atoms, 9 k-points, spin-polarised, cell with vacuum): 8.1 min on 16 vCPUs (AMD EPYC).", "HSE06 single point (72 atoms, 8 k-points, spin-polarised, cell with vacuum): 6.7 h on 32 vCPUs (AMD EPYC).", "Together these used 243 vCPU-hours.", "These runs were for 4 cuts of its faces together."]}}